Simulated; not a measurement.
{"formula": "BaO2", "space_group": "I4/mmm", "property": "Seebeck coefficient against doping and temperature", "of": {"carriers": "holes"}, "method": {"name": "Boltzmann equation at a constant relaxation time, on HSE06's bands with spin–orbit coupling, as our own script fitted them to its levels and r²SCAN's", "program": "The DFT code and BoltzTraP2 26.3.1", "known_error": "In our only tests with gaps over 1 eV in r²SCAN, on three oxides and TiCoSb, whose gaps reach 2.2 eV, it fell short of all 14 measured coefficients, typically by a third."}, "notes": ["BoltzTraP2 interpolated the bands from 276 k-points that symmetry leaves distinct, and misses further points near the edges by about 1 meV.", "Each mass is that of one parabolic band with as many holes and the same conductivity or Seebeck coefficient.", "The values without an axis are for grains of all orientations side by side.", "While one sign of carrier conducts, the coefficient depends on how the relaxation time changes with energy, and not on its length. The second set of values has scattering in proportion to the density of states, which in doped crystals missed measurements by more, nearly always falling short, and sometimes had the wrong sign.", "Doping only moves the Fermi level in the static crystal's bands, which is crude at 10²¹ per cm³. Phonon drag and polarons are left out, and whether the crystal can be so doped or so heated isn't calculated.", "The remaining notes are on the crystal's structure and ground state.", "The gap in r²SCAN is typically 20 to 30% too narrow, by our tests."], "caution": "Some of these results are doubtful; see the notes after them.", "structure": {"cell": {"a": 3.81, "c": 6.858}, "sites": [["Ba", "2a", 0, 0, 0], ["O", "4e", 0, 0, 0.3921]], "relaxed_in": "r²SCAN", "starting_structure": "a measured one from the Crystallography Open Database"}, "values": {"net_doping_per_cm3": [1e+18, 1e+19, 1e+20, 1e+21], "seebeck_coefficient_microvolt_per_K": {"300 K": [717, 519, 325, 157], "600 K": [840, 642, 445, 257], "900 K": [901, 703, 505, 310]}, "seebeck_coefficient_with_scattering_by_density_of_states_microvolt_per_K": {"300 K": [626, 429, 240, 96], "600 K": [749, 551, 355, 176], "900 K": [826, 628, 431, 244]}, "seebeck_coefficient_by_axis_microvolt_per_K": {"a": {"300 K": [721, 524, 330, 164], "600 K": [851, 654, 456, 268], "900 K": [917, 719, 521, 327]}, "c": {"300 K": [714, 517, 323, 154], "600 K": [834, 636, 439, 251], "900 K": [892, 694, 496, 301]}}, "conductivity_over_relaxation_time_1e18_per_ohm_m_s": {"300 K": [0.0097, 0.097, 0.97, 9.7], "600 K": [0.0097, 0.097, 0.97, 9.7], "900 K": [0.0096, 0.097, 0.96, 9.6]}, "conductivity_over_relaxation_time_by_axis_1e18_per_ohm_m_s": {"a": {"300 K": [0.0047, 0.047, 0.47, 4.8], "600 K": [0.005, 0.05, 0.5, 5.1], "900 K": [0.0053, 0.053, 0.53, 5.3]}, "c": {"300 K": [0.02, 0.2, 2.0, 20], "600 K": [0.019, 0.19, 1.9, 19], "900 K": [0.018, 0.18, 1.8, 18]}}, "fermi_level_below_the_valence_band_top_eV": {"300 K": [-0.14, -0.08, -0.02, 0.06], "600 K": [-0.35, -0.23, -0.11, 0.02], "900 K": [-0.59, -0.41, -0.23, -0.04]}, "conductivity_mass_in_electron_masses": {"300 K": [2.9, 2.9, 2.9, 2.9], "600 K": [2.9, 2.9, 2.9, 2.9], "900 K": [2.9, 2.9, 2.9, 2.9]}, "seebeck_mass_in_electron_masses": {"300 K": [5.6, 5.7, 5.8, 6.5], "600 K": [7.3, 7.3, 7.4, 7.7], "900 K": [7.8, 7.8, 7.9, 8.0]}, "highest_power_factor_over_relaxation_time_1e10_W_per_m_K2_s": {"300 K": 24, "600 K": 64, "900 K": 93}, "doping_at_that_power_factor_per_cm3": {"300 K": 1e+21, "600 K": 1e+21, "900 K": 1e+21}, "seebeck_coefficient_at_that_power_factor_microvolt_per_K": {"300 K": 157, "600 K": 257, "900 K": 310}, "gap_of_these_bands_eV": 3.81}, "ground_state": {"method": "r²SCAN", "program": "dft", "energy_above_hull_meV_per_atom": 0, "magnetic_order": "none"}, "notes_on_the_results": {"notes": ["The bands are r²SCAN's, corrected by a fit to HSE06's own levels at 66 k-points. Near the edges the fit misses a point that is left out of it by about 1 meV, on average.", "The bands have a gap of 3.80 eV, against a gap of 2.68 eV in r²SCAN with spin–orbit coupling.", "Within 0.3 eV of their top, the valence bands have maxima at the zone-boundary point k = (0, 0, 1) (one valley) and at the zone-boundary point k = (0, 0, 1) (one valley, 0.03 eV lower). Here k is in the reciprocal axes of the conventional cell. Valleys with a barrier of under 15 meV between them count as one.", "The highest power factor is sought among the dopings of 10¹⁷ to 10²¹ per cm³ that give the coefficient the carriers' own sign, and leave the Fermi level within 0.5 eV of the gap. At 300, 600 and 900 K it is still rising at one of those limits.", "The remaining notes are on the crystal's structure and ground state.", "Learned potentials relaxed some other structures of this formula and put them higher, and DFT didn't calculate them, so one may still be lower."]}, "run_times": {"this_property": ["r²SCAN+SOC single point with band energies, 5 runs (3 atoms, 200 k-points): from 6 s (bands at 6 k-points) to 23 s (bands at 191 k-points) on 4 vCPUs, summing to 62 s.", "Gaussian-process model of a hybrid's correction to the bands, 3 runs: 1 s each on 4 vCPUs (Intel Xeon), summing to 3 s.", "HSE06+SOC single point with band energies, 2 runs (3 atoms, 5×5×5 k-mesh, light settings): 55 s (bands at 20 k-points) and 1.8 min (bands at 28 k-points) on 16 vCPUs.", "BoltzTraP2, band interpolation and Boltzmann transport (3 atoms, 3 bands, 276 irreducible k-points): 7 s on 4 vCPUs (Intel Xeon).", "BoltzTraP2, band interpolation and search for valleys (3 atoms, 3 bands, 276 irreducible k-points): 4 s on 4 vCPUs (Intel Xeon).", "Together these used 49 vCPU-minutes."]}}